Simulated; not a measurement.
{"formula": "AgTeAt", "space_group": "C2/m", "property": "relaxed structure and formation energy", "method": {"name": "r²SCAN+rVV10", "program": "our DFT code", "known_error": "On compounds with a large volume per atom in our tests, it missed measured formation enthalpies by 0.06 eV per atom and volumes by 1.7% on average."}, "notes": ["A learned potential took the relaxation's first steps, and DFT finished it. No distortion of lower symmetry was looked for, except any that an order of spins or orbitals brings, so the crystal may be unstable against one.", "The hull is built from a list of measured and predicted phases of these elements, in the same method. Most of those were relaxed by a learned potential and then loosely by DFT, which in a few left the potential's cell as it was.", "Our list of phases has no other structure of this formula, so none was compared.", "Nearly all the compounds of At from which the hull is built are copies of like elements' compounds, so a missing competing phase is likelier than usual.", "Spin–orbit coupling, left out unless a result names it, is strong in At. In our r²SCAN tests it raised four astatides' formation energies by 0.2 eV per At atom, lowered KAtF₄'s by as much, and narrowed the astatides' gaps by up to 0.9 eV.", "Astatine has no stable isotope, so this crystal is radioactive.", "r²SCAN+rVV10 puts Cu's and Ag's filled d levels too high, so such a compound's gap is typically 0.6 to 1.1 eV too narrow, and can close.", "With spin–orbit coupling a gap in r²SCAN+rVV10 is usually too narrow, so it needn't be nearer the real one than the gap without."], "caution": "Some of these results are doubtful; see the notes after them.", "structure": {"cell": {"a": 13.084, "b": 4.278, "c": 8.233, "beta": 120.88}, "sites": [["Ag", "4i", 0.1346, 0, 0.0744], ["Te", "4i", 0.1623, 0, 0.4219], ["At", "4i", 0.4095, 0, 0.1955]], "relaxed_in": "r²SCAN+rVV10", "before_relaxation": {"source": "a guess, made by putting other elements into another crystal's structure, with its cell estimated from like compounds, by learned potentials and a fit to DFT's volumes", "space_group": "C2/m", "cell": {"a": 13.44, "b": 4.334, "c": 8.355, "beta": 121.38}, "sites": [["Ag", "4i", 0.134, 0, 0.0775], ["Te", "4i", 0.1655, 0, 0.4248], ["At", "4i", 0.4093, 0, 0.1862]]}}, "values": {"formation_energy_eV_per_atom": -0.083, "energy_above_hull_meV_per_atom": 25, "band_gap_eV": 0.43, "gap_is_direct": false, "least_direct_gap_eV": 0.5, "density_g_per_cm3": 7.48, "volume_Å3_per_atom": 32.96, "magnetic_order": "none", "formation_energy_with_spin_orbit_eV_per_atom": -0.043, "band_gap_with_spin_orbit_eV": 0.0, "states_at_fermi_level_with_spin_orbit_per_eV_per_atom": 0.002, "dimensions_of_bonding": 3, "is_polar": false, "nearest_neighbours_Å": {"Ag–Te": 2.69, "Ag–At": 2.92}, "neighbours": {"Ag": "1 Te at 2.69 Å, 3 At (2 at 2.92 and 1 at 3.20 Å) and 1 Ag at 3.08 Å [AgTeAt₃, with angles of 89, 94, 99 and 132°]", "Te": "1 Ag at 2.69 Å and 2 Te at 2.91 Å", "At": "3 Ag (2 at 2.92 and 1 at 3.20 Å)"}, "lowest_mixture_of_other_formulas": [{"formula": "AgTe2At", "space_group": "P2_1/c", "share_of_atoms": 0.667, "formation_energy_eV_per_atom": -0.086, "structure_is_by_analogy": true}, {"formula": "AgAt", "space_group": "P6_3mc", "share_of_atoms": 0.333, "formation_energy_eV_per_atom": -0.152, "structure_is_by_analogy": true}], "energy_above_that_mixture_meV_per_atom": 25}, "notes_on_the_results": {"notes": ["The values with spin–orbit coupling rest on a further run, with no atom moved. All the others leave it out. In our tests on six compounds, our DFT code and VASP differed by 0.01 eV per atom on average in the coupling's effect on the formation energy. The states at the Fermi level that it has with the coupling are averaged over about 0.1 eV, and the mesh of k-points doesn't resolve so few.", "With a gap as narrow as this crystal's, r²SCAN+rVV10 can put the wrong valley lowest, as it does in Ge.", "The formation energy is relative to fcc Ag, trigonal Te and solid At₂ (a calculated form, as the solid has never been made).", "The relaxed crystal is itself among the listed phases, one built by analogy with a form of AgTeI.", "No moments survive from a start with parallel spins.", "The band gap is indirect, from a point near k = (0.25, 0, −0.12) to a point near k = (0.57, 0, −0.06). At their nearest, the two edges' k-points lie 0.22 Å⁻¹ apart. The least direct gap lies at a point near k = (0.55, 0, −0.06). Here k is in the reciprocal axes of the conventional cell.", "With spin–orbit coupling it has no gap, as the valence and conduction bands touch."]}, "run_times": {"relaxation_and_ground_state": ["The learned potential PET-MAD, first guess at the structure, which DFT may not use (6 atoms): 10 s on 4 vCPUs (AMD EPYC).", "Our DFT code, r²SCAN+rVV10 single point, 4 runs (6 atoms): from 21 s (60 k-points) to 50 s (48 k-points, spin-polarised) on 4 vCPUs (Intel Xeon), summing to 2.5 min.", "Our DFT code, r²SCAN+rVV10 relaxation (6 atoms, 108 k-points, 14 steps): 1.7 min on 16 vCPUs (Intel Xeon).", "Our DFT code, r²SCAN+rVV10 single point with band energies (6 atoms, 120 k-points, bands at 180 k-points): 15 s on 16 vCPUs (Intel Xeon).", "Our DFT code, r²SCAN+rVV10 single point with band energies, 5 runs (6 atoms, 120 k-points): from 30 s (bands at 10 k-points) to 53 s (bands at 51 k-points) on 4 vCPUs (Intel Xeon), summing to 3.2 min.", "Our DFT code, r²SCAN+rVV10+SOC single point with band energies (6 atoms, 60 k-points, bands at 11 k-points): 32 s on 16 vCPUs (Intel Xeon).", "Our DFT code, r²SCAN+rVV10+SOC single point with density of states (6 atoms, 108 k-points, 864-point k-mesh for the density of states): 2.8 min on 16 vCPUs (Intel Xeon).", "Together these used 1.8 vCPU-hours."]}}